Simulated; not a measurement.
{"formula": "C20H34N2NiO10", "space_group": "P-1", "property": "effective masses", "method": {"name": "r²SCAN+rVV10 without spin–orbit coupling or phonons, as the bare bands' conductivity masses, averaged over each edge's carriers at 300 K", "program": "The DFT code and BoltzTraP2 26.3.1"}, "notes": ["A carrier's mass is the harmonic mean over directions.", "The distance to the next band is the least at one k-point, among the states within 0.1 eV of the edge.", "A density-of-states mass is that of one band with both spins which would hold as many carriers.", "The moments are held in their order, which a real crystal may have lost at 300 K. Another order, even of nearly the same energy, can halve or double a heavy mass.", "Values are capped at 50 mₑ. A heavier mass is only rough, and the interpolation's noise can make it far too light.", "Coordinates of k are in the reciprocal axes of the conventional cell.", "The remaining notes are on the crystal's structure and ground state.", "Without a U, the gap in r²SCAN+rVV10 of a compound with moments on an open d shell can be several times too narrow.", "r²SCAN+rVV10 can choose the wrong magnetic order, or give one to a crystal that really has none."], "caution": "Some of these results are doubtful; see the notes after them.", "structure": {"cell": {"a": 7.779, "b": 8.413, "c": 9.12, "alpha": 89.79, "beta": 73.07, "gamma": 66.79}, "sites": [["N", "2i", 0.1279, 0.8441, 0.1511], ["H", "2i", 0, 0.757, 0.3581], ["H", "2i", 0.0515, 0.6049, 0.9801], ["H", "2i", 0.0905, 0.3186, 0.2545], ["H", "2i", 0.1085, 0.0169, 0.656], ["H", "2i", 0.1594, 0.3054, 0.815], ["H", "2i", 0.153, 0.0638, 0.2291], ["H", "2i", 0.1567, 0.8837, 0.4461], ["H", "2i", 0.261, 0.5118, 0.5974], ["H", "2i", 0.2613, 0.7551, 0.7609], ["H", "2i", 0.2638, 0.5671, 0.1455], ["H", "2i", 0.3016, 0.5105, 0.8614], ["H", "2i", 0.3371, 0.1277, 0.6786], ["H", "2i", 0.3586, 0.9598, 0.8582], ["H", "2i", 0.3519, 0.9507, 0.3862], ["H", "2i", 0.376, 0.9008, 0.1124], ["H", "2i", 0.4018, 0.6624, 0.0158], ["H", "2i", 0.4525, 0.6624, 0.4231], ["Ni", "1a", 0, 0, 0], ["C", "2i", 0.0443, 0.1469, 0.7201], ["C", "2i", 0.0498, 0.3976, 0.3627], ["C", "2i", 0.1471, 0.5058, 0.5549], ["C", "2i", 0.1853, 0.6272, 0.9367], ["C", "2i", 0.1987, 0.4015, 0.4171], ["C", "2i", 0.2001, 0.1695, 0.7753], ["C", "2i", 0.2414, 0.9237, 0.2066], ["C", "2i", 0.2545, 0.6665, 0.0666], ["C", "2i", 0.291, 0.8645, 0.3514], ["C", "2i", 0.4102, 0.2911, 0.3276], ["O", "2i", 0.1393, 0.7713, 0.849], ["O", "2i", 0.2315, 0.0689, 0.8992], ["O", "2i", 0.4262, 0.6877, 0.3253], ["O", "2i", 0.4431, 0.2012, 0.2045], ["O", "2i", 0.4562, 0.7072, 0.6197]], "relaxed_in": "r²SCAN+rVV10", "starting_structure": "a measured one from the Crystallography Open Database"}, "values": {"electron_mass_mₑ": 32, "electron_masses_by_direction_mₑ": {"at 8° from a": 13, "at 12° from the normal to the ab plane": "over 50", "at 16° from the normal to the ac plane": "over 50"}, "electron_density_of_states_mass_mₑ": 13, "effective_density_of_conduction_states_at_300_K_per_cm3": 1.2e+21, "conduction_bottom_at": "zone-boundary point k = (0.5, 0, 0.5)", "distance_to_the_next_conduction_band_of_its_spin_eV": 0.59, "distance_to_the_conduction_bottom_of_the_other_spin_eV": 0.0, "hole_mass_mₑ": "over 50", "hole_masses_by_direction_mₑ": {"at 25° from [1−11]": 30, "at 19° from [10−1]": "over 50", "at 3° from [111]": "over 50"}, "hole_density_of_states_mass_mₑ": 10, "effective_density_of_valence_states_at_300_K_per_cm3": 8e+20, "valence_top_at": "zone-boundary point k = (0.5, 0, 0.5)", "distance_to_the_next_valence_band_of_its_spin_eV": 0.69, "distance_to_the_valence_top_of_the_other_spin_eV": 0.54}, "ground_state": {"method": "r²SCAN+rVV10", "program": "dft", "energy_above_hull_meV_per_atom": 156, "magnetic_order": "ferromagnetic", "kind_of_order_is_decided_in_this_method": false}, "notes_on_the_results": {"notes": ["Electrons, whose edge lies at the zone-boundary point k = (0.5, 0, 0.5): 13.4 mₑ at 8° from a, 66 at 12° from the normal to the ab plane and 230 at 16° from the normal to the ac plane, with a harmonic mean of 31.9. Their density-of-states mass, that of one band with both spins which would hold as many carriers as all their valleys do, is 13.0 mₑ. At the edge's own wavevector, the next band of its spin lies 0.66 eV higher. Among the states within 0.1 eV of the edge, that vertical distance falls to about 0.59 eV. The other spin's edge lies at about the same level.", "Holes, whose edge lies at the zone-boundary point k = (0.5, 0, 0.5): 29.8 mₑ at 25° from [1−11], 97 at 19° from [10−1] and 290 at 3° from [111], with a harmonic mean of 63. Their density-of-states mass, that of one band with both spins which would hold as many carriers as all their valleys do, is 10.1 mₑ. At the edge's own wavevector, the next band of its spin lies 0.73 eV lower. Among the states within 0.1 eV of the edge, that vertical distance falls to about 0.69 eV. The other spin's edge lies about 0.54 eV lower.", "The remaining notes are on the crystal's structure and ground state.", "The magnetic order is undecided, since the lowest states are too close to rank with confidence. The spins lie 7.8 Å or more apart and hardly couple, so they would be paramagnetic at all but the lowest temperatures."], "on_the_method": {"known_error": "We have no test on magnets or on crystals of molecules or on bands as narrow as its electrons' and holes', whose masses depend strongly on the functional, and whose real carriers often hop as small polarons."}}, "run_times": {"this_property": ["r²SCAN+rVV10 single point with band energies, 5 runs (67 atoms, 80 k-points, spin-polarised): from 34 s (bands at 2 k-points) to 2.5 min (bands at 320 k-points) on 16 vCPUs (Intel Xeon), summing to 7.3 min.", "BoltzTraP2, band interpolation and Boltzmann transport (67 atoms, 3 bands, 87 irreducible k-points): 3 s on 4 vCPUs (Intel Xeon).", "Together these used 2.0 vCPU-hours."]}}